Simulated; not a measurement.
{"formula": "Ca3Ga2Sn4", "space_group": "C2/m", "property": "plasma frequency and Fermi velocity", "method": {"name": "r²SCAN", "program": "The DFT code and BoltzTraP2 26.3.1", "known_error": "In our tests on 28 metals, its plasma frequencies missed the measured ones by 13% in the median and were mostly too high, most of all in the magnets Fe and FeSn, at 1.7 and 2.6 times the measured."}, "notes": ["BoltzTraP2 interpolated the bands from 1986 irreducible k-points. The sums over the Fermi surface are at 300 K, without spin–orbit coupling. The plasma frequency is Drude's, unscreened. All electrons are taken to have one mean free path λ, which isn't calculated. Correlations that make electrons heavier are left out."], "values": {"plasma_frequency_eV": 3.14, "rms_fermi_velocity_1e5_m_per_s": 5.31, "resistivity_times_mean_free_path_1e-16_ohm_m2": 27.8, "lowest_plasma_frequency_eV": 2.28, "highest_plasma_frequency_eV": 3.97, "resistivity_times_mean_free_path_along_best_axis_1e-16_ohm_m2": 18.0, "resistivity_times_mean_free_path_along_worst_axis_1e-16_ohm_m2": 48.7}, "structure": {"cell": {"a": 16.647, "b": 4.418, "c": 7.196, "beta": 110.79}, "sites": [["Ca", "2a", 0, 0, 0], ["Ca", "4i", 0.1397, 0, 0.6099], ["Ga", "4i", 0.3412, 0, 0.0408], ["Sn", "4i", 0.2057, 0, 0.2033], ["Sn", "4i", 0.4927, 0, 0.6862]], "relaxed_in": "r²SCAN", "starting_structure": "a calculated one from the Alexandria database"}, "ground_state": {"method": "r²SCAN", "program": "dft", "energy_above_hull_meV_per_atom": 97, "magnetic_order": "none"}, "notes_on_the_results": {"notes": ["The plasma frequency is 3.97 eV along b, 2.95 at 9° from [10−1] and 2.28 at 28° from the normal to the ab plane, with a root mean square of 3.14. On their own k-mesh, these sums have 0.37 states per eV and atom at the Fermi level.", "The resistivity times λ is 18.0 × 10⁻¹⁶ Ω m² along b, 31.4 at 6° from [10−1] and 48.7 at 25° from the normal to the ab plane, with a harmonic mean of 27.8."]}, "run_times": {"this_property": ["r²SCAN single point with band energies, 7 runs (9 atoms, 200 k-points): from 16 s (bands at 320 k-points) to 1.7 min (bands at 1,986 k-points) on 16 vCPUs (Intel Xeon), summing to 3.8 min.", "BoltzTraP2, band interpolation and Boltzmann transport, 4 runs (9 atoms): from 3 s (6 bands, 104 irreducible k-points) to 15 s (6 bands, 1,986 irreducible k-points) on 4 vCPUs (AMD EPYC), summing to 25 s.", "Together these used 63 vCPU-minutes."]}}